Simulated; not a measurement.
{"molecule": "CoBr(CO)3", "what": "How bromotricarbonylcobalt ionises, takes up an electron and breaks into ions, in the gas", "formula": "C3BrCoO3", "ligands": {"CO": "carbonyl"}, "about": "Each species is calculated as one molecule in vacuum, in its lowest form found. Molecules are chosen to fill series, and some have never been made.", "series": ["The ions of MBr(CO)3, in the gas", "The ions of Co(CO)3X, in the gas", "The ions of CoBr(CO)ₙ, in the gas", "Ions by the loss of Br from MBr(CO)3, in the gas", "Ions by the loss of X from Co(CO)3X, in the gas", "Ions by the loss of Br from CoBr(CO)ₙ, in the gas", "Ions by the loss of CO from MBr(CO)3, in the gas", "Ions by the loss of CO from Co(CO)3X, in the gas", "Ions by the loss of CO from CoBr(CO)ₙ, in the gas"], "method": {"program": "PySCF 2.15.1, with density fitting. Our own code converges most of its orbitals, by direct minimisation, moves the atoms, and does some of its sums in a faster order.", "structures": "Relaxed in ωB97X-D3(BJ) and def2-TZVP (def2-SVP on C and H past 12 atoms), with core potentials beyond Kr, and with diffuse s and p functions for an anion. Differences of its forces gave the harmonic vibrations. Hirshfeld's charges and spins rest on spherical, spin-restricted Hartree–Fock atoms in their ground configurations, with fractional fillings.", "search": "A neutral's shapes, conformers and spins were searched with the learned potential OrbMol-v2, and then with DFT. Each ion was relaxed in its likely spins, first in def2-SVP, from the neutral's structure, from forms that the potential proposed and, with up to 8 atoms, from stretched and bent ones. It's the lowest form that any start reached, even if its bonds changed. Other isomers weren't searched for, and may lie lower.", "energies": "Differences of single points on those structures, with all electrons and scalar relativity (X2C), in x2c-TZVPPall with diffuse s, p and d functions (on H, x2c-TZVPall with a diffuse s). Each electronic state is the lowest found in ωB97X-D3(BJ), and the other methods start from it. Open shells are unrestricted, and so is a singlet where that was found to lower it. The main method is ωB97M-V, whose VV10 term is added after convergence, and B2GP-PLYP is a double hybrid. Each species has the spin that is lowest in ωB97M-V, unless all three other functionals put another lower. PBE0, and r²SCAN more so, tend to spread a hole or an extra electron too widely, which makes such ions too stable. An anion counts only if it holds its electron, in ωB97M-V and at its own structure, since the energy of one that doesn't depends on the basis.", "CCSD(T)": "On BHandHLYP's determinant of the same state, in x2c-QZVPPall with diffuse s to f functions (on H, x2c-TZVPPall with diffuse s and p). The empty orbitals are cut to the natural ones with fillings over about 10⁻⁴, and MP2 adds the rest. The valence is correlated, with the outer core of groups 1 to 12 and the filled d shell of groups 13 and 14. It isn't extrapolated to a complete basis.", "shared_terms": "Every method's value includes the same spin–orbit shift, from two-component X2C with Boettger's screening, in a split-valence basis, with 30% exact and 70% non-collinear Slater exchange, whose spin part is scaled where a transition metal's spin would otherwise change. In tests that scaling itself lowered a state by up to 0.14 eV (2% of an ionisation energy), and which states had it isn't recorded. The shift can also miss much of a degenerate level's lowering, which matters most in small radicals of heavy metals. Adiabatic values and thresholds are for 0 K, with the same unscaled zero-point energies. Vertical ones have none. An affinity is positive where the anion lies below the neutral.", "neutrals_whose_search_was_refined_in_PBE0-D3(BJ)_in_dft": ["Co(CO)3", "CO"]}, "checks_against_measurements": ["On 24 measured vertical ionisation energies of transition metals' compounds (d⁰ and d¹⁰ halides and oxides, metallocenes and two carbonyls), ωB97M-V is off by a mean of 0.22 eV (2.3%), which passes the limit of 5% that was set beforehand, as do its trends. It had no case like this one, so this counts as unchecked.", "On 23 measured adiabatic ionisation energies of transition metals' compounds (small oxides, carbonyls, Cp compounds and three monofluorides), ωB97M-V is off by a mean of 0.22 eV (2.9%), which passes the limit of 5% that was set beforehand, as do its trends. It had no case like this one, so this counts as unchecked.", "On 36 measured adiabatic electron affinities of transition metals' compounds (mostly oxides and carbonyls, with only two halides), ωB97M-V is off by a mean of 0.20 eV (9.8%), which passes the limit of 12% that was set beforehand, as do its trends. It had no case like this one, so this counts as unchecked.", "On 14 measured vertical detachment energies (two thirds of them of metal halides' closed-shell anions), ωB97M-V is off by a mean of 0.13 eV (2.7%), but that is too few to judge. It gave no value for 1 more. Its mean signed error is -2.0%, and its largest is 0.22 eV. Its differences between related molecules are 17% off, and 5 of the 5 that are clearly not zero have the right sign. The other methods' mean errors are PBE0-D3(BJ) 11.1% on 14, r²SCAN-D4 15.0% on 14, B2GP-PLYP-D3(BJ) 5.4% on 14, CCSD(T) 1.2% on 14.", "On 16 measured thresholds of dissociative ionisation (of halomethanes, three hydrides and three carbonyls), ωB97M-V is off by a mean of 0.25 eV (2.1%), which passes the limit of 3% that was set beforehand, as do its trends. It had no case like this one, so this counts as unchecked.", "Vertical affinities and the other thresholds have no check of their own."], "check_of_the_search": "120 of these molecules, of up to 25 atoms, were drawn at random and calculated again from other starts, with twice the search. Of 63 main-group ones, 59 kept their ionisation energies and adiabatic affinity within 0.05 eV (about 0.5% of an ionisation energy), and in 1 a value changed by over 0.2 eV or only one search found the ion. Of 57 with a transition metal, 54 kept their ionisation energies and adiabatic affinity within 0.05 eV (about 0.5% of an ionisation energy), and in none a value changed by over 0.2 eV or only one search found the ion.", "check_in_a_second_code": "Psi4 1.11 repeated ωB97M-V's single points for 56 small molecules drawn at random, from its own first guess and with no search for the electronic state. Of 99 adiabatic ionisation energies and affinities, 88 agree within 0.02 eV (about 0.2% of an ionisation energy, or 1% of an affinity), and 9 differ by over 0.1 eV. In 8 of those Psi4's total energies are the higher, as they would be if it stopped in a higher state. The median difference is 0.3 meV. ", "doubts": ["Some of these results are doubtful; see the notes after them."], "ionisation": {"vertical_ionisation_energy": {"eV": {"ωB97M-V": 8.82, "PBE0-D3(BJ)": 8.85, "r²SCAN-D4": 9.05, "B2GP-PLYP-D3(BJ)": 9.48, "CCSD(T)": 8.9}, "agreement": "They agree on its sign, and span 0.66 eV (7% of ωB97M-V's).", "of_which_eV": {"spin–orbit": -0.01}}, "adiabatic_ionisation_energy": {"eV": {"ωB97M-V": 8.39, "PBE0-D3(BJ)": 8.48, "r²SCAN-D4": 8.68, "B2GP-PLYP-D3(BJ)": 8.93, "CCSD(T)": 8.55}, "agreement": "They agree on its sign, and span 0.54 eV (6% of ωB97M-V's).", "of_which_eV": {"zero-point": 0.06, "spin–orbit": -0.01}}, "the_ion's_relaxation_from_the_neutral's_structure_in_ωB97M-V_eV": -0.48, "the_orbital_that_is_emptied_in_ωB97M-V": {"percent_on": {"Co 3d": 64, "C 2p": 12, "Br 4p": 12, "O 2p": 8}, "rms_radius_Å": 1.5, "without_that_electron_it_is_a": "quartet"}}, "attachment": {"vertical_electron_affinity": {"eV": {"ωB97M-V": 1.24, "PBE0-D3(BJ)": 1.39, "r²SCAN-D4": 1.68, "B2GP-PLYP-D3(BJ)": 0.31, "CCSD(T)": 1.43}, "agreement": "They agree on its sign, and span 1.37 eV (110% of ωB97M-V's).", "of_which_eV": {"spin–orbit": 0.02}}, "adiabatic_electron_affinity": {"eV": {"ωB97M-V": 1.77, "PBE0-D3(BJ)": 2.02, "r²SCAN-D4": 2.48, "B2GP-PLYP-D3(BJ)": 1.7, "CCSD(T)": 2.24}, "agreement": "They agree on its sign, and span 0.78 eV (44% of ωB97M-V's).", "of_which_eV": {"zero-point": 0.0, "spin–orbit": 0.0}}, "anion's_vertical_detachment_energy": {"eV": {"ωB97M-V": 2.4, "PBE0-D3(BJ)": 2.51, "r²SCAN-D4": 2.74, "B2GP-PLYP-D3(BJ)": 2.12, "CCSD(T)": 2.65}, "agreement": "They agree on its sign, and span 0.62 eV (26% of ωB97M-V's).", "of_which_eV": {"spin–orbit": 0.0}}, "the_ion's_relaxation_from_the_neutral's_structure_in_ωB97M-V_eV": -0.56, "the_extra_electron's_orbital_in_the_relaxed_anion_in_ωB97M-V": {"percent_on": {"Co 3d": 66, "C 2p": 12, "Br 4p": 7, "O 2p": 6, "C 2s": 4}, "rms_radius_Å": 1.5, "without_that_electron_it_is_a": "triplet"}}, "breaking": {"a_threshold_is": "The least energy that an electron has to bring, for two parts at rest in their lowest forms. An ion can appear later than that, since no barrier or rate of breaking is calculated, and attachment happens only at the molecule's resonances, which aren't calculated either. A negative threshold means that the step gives out energy. To break a bond into neutrals or an ion pair, an electron usually has to excite the molecule first, which can take several eV more than the energy given. Only the breaks that are listed were calculated, and another, such as one within a ligand or the loss of H2 or HX, may need less.", "breaks": [{"parts": [{"species": "Co(CO)3", "name": "tricarbonylcobalt", "spins": {"Co(CO)3": "doublet", "Co(CO)3⁺": "triplet", "Co(CO)3⁻": "singlet"}, "in_ωB97M-V_eV": {"adiabatic ionisation energy": 6.86, "adiabatic electron affinity": 1.27}}, {"species": "Br", "name": "bromine atom", "spins": {"Br": "doublet", "Br⁺": "triplet", "Br⁻": "singlet"}, "in_ωB97M-V_eV": {"adiabatic ionisation energy": 11.71, "adiabatic electron affinity": 3.23}}], "thresholds": [{"bond dissociation energy at 0 K": "CoBr(CO)3 → Co(CO)3 + Br", "eV": {"ωB97M-V": 3.04, "PBE0-D3(BJ)": 2.97, "r²SCAN-D4": 2.88, "B2GP-PLYP-D3(BJ)": 3.24, "CCSD(T)": 2.97}, "agreement": "They agree on its sign, and span 0.36 eV (12% of ωB97M-V's).", "of_which_eV": {"zero-point": -0.01, "spin–orbit": -0.15}}, {"dissociative ionisation": "e⁻ + CoBr(CO)3 → Co(CO)3⁺ + Br + 2 e⁻", "eV": {"ωB97M-V": 9.9, "PBE0-D3(BJ)": 10.18, "r²SCAN-D4": 10.69, "B2GP-PLYP-D3(BJ)": 10.23, "CCSD(T)": 10.27}, "agreement": "They agree on its sign, and span 0.79 eV (8% of ωB97M-V's).", "of_which_eV": {"zero-point": -0.03, "spin–orbit": -0.15}, "dissociation_energy_of_CoBr(CO)3⁺_into_these_in_ωB97M-V_eV": 1.51}, {"dissociative ionisation": "e⁻ + CoBr(CO)3 → Co(CO)3 + Br⁺ + 2 e⁻", "eV": {"ωB97M-V": 14.75, "PBE0-D3(BJ)": 14.72, "r²SCAN-D4": 14.69, "B2GP-PLYP-D3(BJ)": 14.91, "CCSD(T)": 14.64}, "agreement": "They agree on its sign, and span 0.27 eV (2% of ωB97M-V's).", "of_which_eV": {"zero-point": -0.01, "spin–orbit": -0.2}, "dissociation_energy_of_CoBr(CO)3⁺_into_these_in_ωB97M-V_eV": 6.36}, {"dissociative attachment": "e⁻ + CoBr(CO)3 → Co(CO)3⁻ + Br", "eV": {"ωB97M-V": 1.77, "PBE0-D3(BJ)": 1.44, "r²SCAN-D4": 0.76, "B2GP-PLYP-D3(BJ)": -1.73, "CCSD(T)": 0.75}, "agreement": "They disagree on its sign, and span 3.50 eV (198% of ωB97M-V's).", "of_which_eV": {"zero-point": -0.01, "spin–orbit": -0.15}, "dissociation_energy_of_CoBr(CO)3⁻_into_these_in_ωB97M-V_eV": 3.54}, {"dissociative attachment": "e⁻ + CoBr(CO)3 → Co(CO)3 + Br⁻", "eV": {"ωB97M-V": -0.19, "PBE0-D3(BJ)": -0.29, "r²SCAN-D4": -0.45, "B2GP-PLYP-D3(BJ)": 0.01, "CCSD(T)": -0.29}, "agreement": "They leave its sign open, as one is within 0.05 eV of zero, and span 0.46 eV (242% of ωB97M-V's).", "of_which_eV": {"zero-point": -0.01, "spin–orbit": 0.0}, "dissociation_energy_of_CoBr(CO)3⁻_into_these_in_ωB97M-V_eV": 1.58}, {"ion pair": "e⁻ + CoBr(CO)3 → Co(CO)3⁺ + Br⁻ + e⁻", "eV": {"ωB97M-V": 6.67, "PBE0-D3(BJ)": 6.92, "r²SCAN-D4": 7.36, "B2GP-PLYP-D3(BJ)": 7.0, "CCSD(T)": 7.01}, "agreement": "They agree on its sign, and span 0.69 eV (10% of ωB97M-V's).", "of_which_eV": {"zero-point": -0.03, "spin–orbit": 0.0}}]}, {"parts": [{"species": "CoBr(CO)2", "name": "bromodicarbonylcobalt", "spins": {"CoBr(CO)2": "triplet", "CoBr(CO)2⁺": "quartet", "CoBr(CO)2⁻": "doublet"}, "in_ωB97M-V_eV": {"adiabatic ionisation energy": 8.44, "adiabatic electron affinity": 1.57}}, {"species": "CO", "name": "carbon monoxide", "spins": {"CO": "singlet", "CO⁺": "doublet"}, "in_ωB97M-V_eV": {"adiabatic ionisation energy": 14.21}, "notes": ["No form of CO⁻ was found that holds its electron and lies less than 1 eV above CO, in ωB97X-D3(BJ) and without zero-point energy."]}], "thresholds": [{"bond dissociation energy at 0 K": "CoBr(CO)3 → CoBr(CO)2 + CO", "eV": {"ωB97M-V": 0.83, "PBE0-D3(BJ)": 1.0, "r²SCAN-D4": 1.25, "B2GP-PLYP-D3(BJ)": 1.09, "CCSD(T)": 1.08}, "agreement": "They agree on its sign, and span 0.42 eV (51% of ωB97M-V's).", "of_which_eV": {"zero-point": -0.08, "spin–orbit": 0.0}}, {"dissociative ionisation": "e⁻ + CoBr(CO)3 → CoBr(CO)2⁺ + CO + 2 e⁻", "eV": {"ωB97M-V": 9.26, "PBE0-D3(BJ)": 9.58, "r²SCAN-D4": 10.23, "B2GP-PLYP-D3(BJ)": 10.08, "CCSD(T)": 9.71}, "agreement": "They agree on its sign, and span 0.97 eV (10% of ωB97M-V's).", "of_which_eV": {"zero-point": -0.08, "spin–orbit": -0.01}, "dissociation_energy_of_CoBr(CO)3⁺_into_these_in_ωB97M-V_eV": 0.87}, {"dissociative ionisation": "e⁻ + CoBr(CO)3 → CoBr(CO)2 + CO⁺ + 2 e⁻", "eV": {"ωB97M-V": 15.04, "PBE0-D3(BJ)": 14.97, "r²SCAN-D4": 15.08, "B2GP-PLYP-D3(BJ)": 15.12, "CCSD(T)": 15.07}, "agreement": "They agree on its sign, and span 0.15 eV (1% of ωB97M-V's).", "of_which_eV": {"zero-point": -0.07, "spin–orbit": 0.0}, "dissociation_energy_of_CoBr(CO)3⁺_into_these_in_ωB97M-V_eV": 6.65}, {"dissociative attachment": "e⁻ + CoBr(CO)3 → CoBr(CO)2⁻ + CO", "eV": {"ωB97M-V": -0.75, "PBE0-D3(BJ)": -0.79, "r²SCAN-D4": -0.99, "B2GP-PLYP-D3(BJ)": -0.37, "CCSD(T)": -1.01}, "agreement": "They agree on its sign, and span 0.64 eV (85% of ωB97M-V's).", "of_which_eV": {"zero-point": -0.08, "spin–orbit": 0.0}, "dissociation_energy_of_CoBr(CO)3⁻_into_these_in_ωB97M-V_eV": 1.03}, {"ion pair": "e⁻ + CoBr(CO)3 → CoBr(CO)2⁻ + CO⁺ + e⁻", "eV": {"ωB97M-V": 13.47, "PBE0-D3(BJ)": 13.18, "r²SCAN-D4": 12.84, "B2GP-PLYP-D3(BJ)": 13.66, "CCSD(T)": 12.99}, "agreement": "They agree on its sign, and span 0.82 eV (6% of ωB97M-V's).", "of_which_eV": {"zero-point": -0.07, "spin–orbit": 0.0}}]}], "notes": ["In ωB97M-V the lowest dissociative ionisation here is e⁻ + CoBr(CO)3 → CoBr(CO)2⁺ + CO + 2 e⁻, at 9.26 eV. It's the lowest in the other methods too.", "In ωB97M-V the lowest dissociative attachment here is e⁻ + CoBr(CO)3 → CoBr(CO)2⁻ + CO, at -0.75 eV. Another is lower in B2GP-PLYP-D3(BJ)."]}, "structures": [{"species": "CoBr(CO)3", "spin": "triplet", "⟨S²⟩_in_ωB97M-V": 2.04, "spins_relaxed": ["singlet", "triplet"], "electronic_energies_of_other_low_spins_over_this_one_eV": {"singlet": {"ωB97M-V": 0.53, "PBE0-D3(BJ)": 0.43, "r²SCAN-D4": 0.21, "B2GP-PLYP-D3(BJ)": -0.13}}, "starts_relaxed": {"by the learned potential": 34, "by DFT": 10}, "in_ωB97X-D3(BJ)": {"parts": [{"part": "Co", "count": 1, "Hirshfeld_charge_e": 0.06, "Hirshfeld_spin": 1.84}, {"part": "Br", "count": 1, "distances_Å": {"Co–Br": 2.291}, "Hirshfeld_charge_e": -0.3, "Hirshfeld_spin": 0.15}, {"part": "CO", "count": 3, "distances_Å": {"Co–C": 1.919}, "Hirshfeld_charge_e": 0.08, "Hirshfeld_spin": 0.0}], "angles_degrees": {"Br–Co–C": [117], "C–Co–C": [101]}, "zero_point_energy_eV": 0.649, "harmonic_wavenumbers_cm⁻¹": "39 46 67 70 72 247 271 315 316 347 349 368 437 438 457 2197 2197 2243", "atoms_Å": "Co 0.000 0.000 0.000; Br 0.437 -2.139 -0.694; C -1.832 0.449 0.355; O -2.924 0.652 0.548; C 0.498 1.427 -1.185; O 0.813 2.222 -1.921; C 0.834 0.581 1.631; O 1.352 0.863 2.592"}}, {"species": "CoBr(CO)3⁺", "spin": "doublet", "⟨S²⟩_in_ωB97M-V": 0.77, "spins_relaxed": ["doublet", "quartet"], "electronic_energies_of_other_low_spins_over_this_one_eV": {"quartet": {"ωB97M-V": -0.08, "PBE0-D3(BJ)": 0.03, "r²SCAN-D4": 0.31, "B2GP-PLYP-D3(BJ)": 0.14}}, "starts_relaxed": {"by the learned potential": 40, "by DFT": 17}, "in_ωB97X-D3(BJ)": {"parts": [{"part": "Co", "count": 1, "Hirshfeld_charge_e": 0.29, "Hirshfeld_spin": 1.09}, {"part": "Br", "count": 1, "distances_Å": {"Co–Br": 2.284}, "Hirshfeld_charge_e": -0.02, "Hirshfeld_spin": -0.06}, {"part": "CO", "count": 2, "distances_Å": {"Co–C": 1.905}, "Hirshfeld_charge_e": 0.24, "Hirshfeld_spin": -0.01}, {"part": "CO", "count": 1, "distances_Å": {"Co–C": 1.913}, "Hirshfeld_charge_e": 0.26, "Hirshfeld_spin": -0.01}], "angles_degrees": {"Br–Co–C": [84, 180], "C–Co–C": [96, 167]}, "zero_point_energy_eV": 0.708, "harmonic_wavenumbers_cm⁻¹": "56 94 100 103 110 267 328 340 342 358 409 437 468 502 526 2318 2322 2338", "atoms_Å": "Co 0.000 0.000 0.000; Br 2.050 0.971 -0.264; C 0.122 0.712 1.762; O 0.234 1.149 2.783; C 0.251 -0.535 -1.811; O 0.440 -0.825 -2.872; C -1.718 -0.812 0.223; O -2.719 -1.286 0.354"}}, {"species": "CoBr(CO)3⁻", "spin": "doublet", "⟨S²⟩_in_ωB97M-V": 0.82, "spins_relaxed": ["doublet", "quartet"], "starts_relaxed": {"by the learned potential": 24, "by DFT": 9}, "in_ωB97X-D3(BJ)": {"parts": [{"part": "Co", "count": 1, "Hirshfeld_charge_e": -0.11, "Hirshfeld_spin": 1.07}, {"part": "Br", "count": 1, "distances_Å": {"Co–Br": 2.424}, "Hirshfeld_charge_e": -0.47, "Hirshfeld_spin": 0.06}, {"part": "CO", "count": 2, "distances_Å": {"Co–C": 1.795}, "Hirshfeld_charge_e": -0.16, "Hirshfeld_spin": -0.05}, {"part": "CO", "count": 1, "distances_Å": {"Co–C": 1.817}, "Hirshfeld_charge_e": -0.1, "Hirshfeld_spin": -0.02}], "angles_degrees": {"Br–Co–C": [112], "C–Co–C": [100, 119]}, "zero_point_energy_eV": 0.653, "harmonic_wavenumbers_cm⁻¹": "43 58 59 63 75 212 302 331 357 424 434 465 498 514 549 2012 2027 2111", "atoms_Å": "Co 0.000 0.000 0.000; Br -0.062 0.295 2.405; C 0.351 1.543 -0.847; O 0.581 2.482 -1.472; C -1.349 -1.032 -0.581; O -2.172 -1.691 -1.043; C 1.425 -0.990 -0.536; O 2.333 -1.616 -0.850"}}], "notes_on_the_results": {"doubts": ["ωB97M-V is 1.02 eV from CCSD(T) for e⁻ + CoBr(CO)3 → Co(CO)3⁻ + Br (and over 0.35 eV for the adiabatic electron affinity and 3 more thresholds), so the main value is unsure.", "CCSD(T) is unsure, since its triples move it by 1.31 eV for e⁻ + CoBr(CO)3 → Co(CO)3⁻ + Br (and over 0.6 eV for the adiabatic electron affinity and 1 more threshold).", "The double hybrid lies 2.50 eV outside the other functionals' range for e⁻ + CoBr(CO)3 → Co(CO)3⁻ + Br (and over 0.6 eV for the vertical electron affinity). Either side may be wrong, as where one determinant describes a species badly.", "The methods disagree on the spin of CoBr(CO)3: the singlet is lower in B2GP-PLYP-D3(BJ), by up to 0.13 eV. The relaxed CoBr(CO)3 is taken as the triplet in every method.", "The methods disagree on the spin of CoBr(CO)3⁺: the quartet is lower in ωB97M-V, by up to 0.08 eV. The relaxed CoBr(CO)3⁺ is taken as the doublet in every method.", "In the reference determinant of CCSD(T), CoBr(CO)3⁻ is a mixture of spins (⟨S²⟩ is 1.23, against 0.75 for a pure doublet), which makes CCSD(T) and B2GP-PLYP-D3(BJ) less sure.", "In the reference determinant of CCSD(T), Co(CO)3 is a mixture of spins (⟨S²⟩ is 1.08, against 0.75 for a pure doublet), which makes CCSD(T) and B2GP-PLYP-D3(BJ) less sure.", "In ωB97M-V, CoBr(CO)2⁻ is a mixture of spins (⟨S²⟩ is 1.01, against 0.75 for a pure doublet), and no energy is corrected for that.", "In the reference determinant of CCSD(T), CoBr(CO)3⁻ at the neutral's structure is a mixture of spins (⟨S²⟩ is 1.49, against 0.75 for a pure doublet), which makes CCSD(T) and B2GP-PLYP-D3(BJ) less sure."]}, "run_times": ["search over shapes, conformers and spins, with the learned potential OrbMol-v2, 2 runs (6 to 8 atoms): 24 to 26 s each on 4 vCPUs (AMD EPYC).", "ωB97X-D3(BJ) relaxations of a neutral species, with its vibrations, and its single points in four functionals and with spin–orbit coupling, and its ions at that structure, its Hartree–Fock orbitals and its dipole in small fields, in PySCF, 2 runs (7 to 8 atoms): 992 to 2,359 s each on 8 vCPUs (AMD EPYC).", "CCSD(T) in a quadruple-zeta basis, in PySCF, 12 runs (7 to 8 atoms): 573 to 9,378 s each on 32 vCPUs (AMD EPYC, Intel Xeon).", "search over the ions' shapes, conformers and spins, with the learned potential OrbMol-v2, 3 runs (6 to 8 atoms): 29 to 46 s each on 4 vCPUs (AMD EPYC, Intel Xeon).", "ωB97X-D3(BJ) relaxations of a cation, with its vibrations, and its single points in four functionals and with spin–orbit coupling, in PySCF, 2 runs (7 to 8 atoms): 854 to 4,494 s each on 8 vCPUs (AMD EPYC).", "ωB97X-D3(BJ) relaxations of an anion, with its vibrations, and its single points in four functionals and with spin–orbit coupling, in PySCF, 2 runs (7 to 8 atoms): 1,098 to 2,707 s each on 8 vCPUs (AMD EPYC).", "ωB97X-D3(BJ) relaxations of a neutral species, with its vibrations, and its single points in four functionals and with spin–orbit coupling, and its ions at that structure, its Hartree–Fock orbitals and its dipole in small fields, in PySCF, 3 runs (1 to 6 atoms): 18 to 1,996 s each on 4 vCPUs (AMD EPYC).", "CCSD(T) in a quadruple-zeta basis, in PySCF, 5 runs (1 to 2 atoms): 7 to 16 s each on 4 vCPUs (AMD EPYC).", "ωB97X-D3(BJ) relaxations of a cation, with its vibrations, and its single points in four functionals and with spin–orbit coupling, in PySCF, 3 runs (1 to 6 atoms): 17 to 2,138 s each on 4 vCPUs (AMD EPYC).", "ωB97X-D3(BJ) relaxations of an anion, with its vibrations, and its single points in four functionals and with spin–orbit coupling, in PySCF, 2 runs (1 to 6 atoms): 22 to 3,196 s each on 4 vCPUs (AMD EPYC).", "CCSD(T) in a quadruple-zeta basis, in PySCF, 6 runs (6 atoms): 1,396 to 3,277 s each on 16 vCPUs (AMD EPYC).", "ωB97X-D3(BJ) relaxations of an anion, in PySCF (2 atoms): 14 s on 4 vCPUs (AMD EPYC)."]}